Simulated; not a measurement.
{"formula": "PrCrO3", "space_group": "Pnma", "property": "band gap", "method": {"name": "HSE06, without phonons or spin–orbit coupling", "program": "our DFT code", "known_error": "In our tests on 44 magnetic insulators of 3d metals, HSE06 missed the measured gap, mostly an edge of absorption, by 0.7 eV on average, and was usually too wide."}, "notes": ["Real 4f levels can lie within the gap, and absorb light below it.", "Excitations within a partly filled d shell can absorb light far below this gap.", "Coordinates of k are in the reciprocal axes of the conventional cell.", "The remaining notes are on the crystal's structure and ground state.", "Pr is calculated as trivalent, with its 4f electrons held in the core, so their moment and levels are left out. Its PAW file is pslibrary's, regenerated with an added f projector that was set by agreement with VASP.", "Pr's filled 4f level can really lie above the anions' bands, and narrow the gap greatly. Pr₂O₃'s measured optical gap is 3.9 eV (quoted by Boust et al., arXiv:2110.00400), while in our test HSE06 gave 5.3 with Pr's 4f shell frozen.", "r²SCAN+U can choose the wrong magnetic order, or give one to a crystal that really has none."], "structure": {"cell": {"a": 5.507, "b": 7.748, "c": 5.474}, "sites": [["Pr", "4c", 0.0376, 0.25, 0.4914], ["Cr", "4a", 0, 0, 0], ["O", "4c", 0.4855, 0.25, 0.5748], ["O", "8d", 0.2165, 0.5403, 0.7163]], "relaxed_in": "r²SCAN+U (U = 1 eV on Cr)", "starting_structure": "a calculated one from the Materials Project"}, "values": {"band_gap_eV": 4.4, "gap_type": "indirect", "valence_top_at": "zone-boundary point k = (0.5, 0, 0.5)", "conduction_bottom_at": "Γ", "least_direct_gap_eV": 4.44, "least_direct_gap_at": "Γ", "sizes_of_the_largest_moments_within_atomic_spheres_μB": {"Cr": 2.41}}, "measured": ["Measured: band gap 3.2 eV (powder, diffuse reflectance).", "Measured: ordered moment 2.5 μB (orthorhombic perovskite, for Cr, neutron diffraction).", "Measured: ordered moment 2.34 μB (orthorhombic perovskite, for Cr, 10 K, neutron powder diffraction)."], "ground_state": {"method": "r²SCAN+U", "program": "our DFT code", "energy_above_hull_meV_per_atom": 0, "band_gap_eV": 2.94, "magnetic_order_without_4f_moments": "antiferromagnetic"}, "run_times": {"this_property": ["Our DFT code, HSE06 single point with band energies (20 atoms, 32 k-points, bands at 3 k-points, spin-polarised): 3.5 min on 16 vCPUs (AMD EPYC)."]}}